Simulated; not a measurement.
{"formula": "BaRu2Ga2B", "space_group": "P4/mmm", "property": "optical response and colour of a metal", "method": {"name": "r²SCAN", "program": "dft", "known_error": "In our tests on 21 metals, its reflectance near 633 nm missed the measured one by 4 percentage points in the median, but by 19 to 28 in copper, TiN and AuAl₂, and in an earlier test by 38 in VN."}, "notes": ["The spectrum is that of independent particles, without local fields or spin–orbit coupling. The free electrons' damping isn't calculated, but taken as 0.1 eV. The transitions between bands are smeared by 0.1 eV, and their lifetimes, which would smooth peaks and dips, are left out.", "A reflectance is a flat surface's at normal incidence, and the colour is that of its mirror reflection in daylight. They and ε are means over polarisations. The film is free-standing and has that mean ε, and the sunlight is AM1.5G. The sphere is far smaller than the wavelength, and a value for a range is a mean over photon energy. The dip is the lowest clear local minimum from 390 to 750 nm, and its place is only rough.", "The lowest plasmon is taken as the first energy at which ε₁ rises through zero with an ε₂ under 2, or under 5 if that zero is sharp. The strongest peak of energy loss can lie far higher. Over 8 eV ε₁ often grazes zero, so the plasmon can be many eV wide, and another zero could have counted. Its energy hasn't been tested against measurement."], "values": {"unscreened_plasma_energy_of_free_electrons_eV": 3.71, "least_unscreened_plasma_energy_over_polarisations_eV": 3.64, "polarisation_of_plasmon_and_onset": "none, as they are those of the mean ε", "lowest_plasmon_eV": 12.88, "interband_onset_eV": null, "reflectance_percent": {"450 nm": 42, "550 nm": 38, "633 nm": 43, "650 nm": 43}, "permittivity_at_633_nm": {"ε1": 5.4, "ε2": 14}, "dip_in_reflectance": {"wavelength_nm": 560, "reflectance_percent": 38}, "interband_ε2": {"0.5 eV": 15, "0.75 eV": 15, "1 eV": 17, "1.25 eV": 13, "1.5 eV": 10, "2 eV": 13, "3 eV": 11, "5 eV": 6.8}, "colour_CIELAB": {"L*": 69, "a*": 3, "b*": -2, "C*": 4}, "sunlight_absorbed_by_an_opaque_piece_percent": 56, "daylight_through_a_10_nm_film_percent": 36, "width_of_hyperbolic_range_eV": 0.0, "absorption_of_a_small_sphere_in_water_um2_per_um3": {"400 to 700 nm": 14, "700 to 1350 nm": 7.6}, "mean_interband_ε2_from_800_to_2500_nm": 14}, "structure": {"cell": {"a": 4.221, "c": 6.106}, "sites": [["Ba", "1a", 0, 0, 0], ["Ru", "2e", 0, 0.5, 0.5], ["Ga", "2h", 0.5, 0.5, 0.2651], ["B", "1b", 0, 0, 0.5]], "relaxed_in": "r²SCAN", "starting_structure": "a calculated one, made by putting other elements into a structure from the Materials Project or the Crystallography Open Database and relaxing it with the learned potential PET-OMat"}, "ground_state": {"method": "r²SCAN", "program": "dft", "energy_above_hull_meV_per_atom": 0, "magnetic_order": "none"}, "notes_on_the_results": {"notes": ["The free electrons' plasma energy is 3.71 eV (3.6 across c and 3.8 along c). The mean ε₁ first rises through zero at 0.86 eV, but with an ε₂ of 18 that is too damped to count as a plasmon. The lowest zero that is sharp, or has little loss, is the plasmon at 12.88 eV.", "Up to 8 eV, the mean ε₂ of the transitions between bands has local peaks of 16 at 1.0 eV, 14 at 1.9 eV and 13 at 2.6 eV. It is already over 1 at 0.3 eV, the lowest energy that is looked at, so no onset is given. A clear window, in which it stays under 1 just above the plasmon, is looked for only where the plasmon lies under 5 eV.", "Between 0.5 and 5 eV, a small sphere of it in water absorbs with its most prominent peak at 1.33 eV, where its cross-section for each volume is 9.4 μm² per μm³ and ε is 1.4 + 13i for the polarisation that absorbs most. By 5 eV that cross-section has risen further, to 67. The sphere's plasmon needs ε₁ near −3.5 and a small ε₂.", "From 3.86 eV to 4.35 eV, ε₁ is negative for one polarisation and positive for another, and that is the widest of several such stretches. But to count as hyperbolic it has to be larger in size than ε₂ in both, and no such range is 0.05 eV wide. Within that stretch it comes nearest at 4.21 eV, where ε is 3.5 + 13i across c and −2.5 + 9.3i along c."]}, "run_times": {"this_property": ["r²SCAN single point with independent-particle optics (6 atoms, 500 k-points, 48 empty bands): 4.7 min on 4 vCPUs (AMD EPYC)."]}}